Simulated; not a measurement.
{"material": "HfO2 with Er on 6.25% of the cation sites and compensating vacancies on 1.56% of the O sites, as a (001) film at 0% biaxial strain", "series": ["HfO2 with 2 X on cation sites and 1 anion vacancy, in a cell of 32 formula units, as a (001) film at 0% strain: the element X changes", "Fluorite oxides with 2 Er on cation sites and 1 anion vacancy, in a cell of 32 formula units, as a (001) film at 0% strain: the host changes", "HfO2 with 2 Er on cation sites and 1 anion vacancy, in a cell of 32 formula units, as a (001) film: the strain changes"], "method": "Plane-wave PAW DFT in our DFT code, with static nuclei, in a neutral periodic cell of 32 formula units, Hf30Er2O63. Structures were searched with the learned potential PET-MAD, which also proposed the steps, and relaxed on r²SCAN+rVV10's forces at the k-point (¼, ¼, ¼). Values in r²SCAN, PBEsol and LDA are each relaxed again in that functional, on its own lattice, and HSE06's are single points on the r²SCAN+rVV10 structures. Energies, gaps and charges are taken on four k-points that include Γ, after a search for lower electronic states, which also tries spin in the main method, and in the others if the gap is narrow. A gap is between the last filled and the first empty level there, a defect's included. The smooth cutoff is centred at 570 eV, or 510 eV in HSE06. The film is a bulk cell with no surfaces, whose plane is held at this strain from the same composition's stress-free polar phase (positive is tensile). It can stretch and shear out of that plane. The polar phase's long axis is a, its polar and spacer layers alternate along b, and its polar axis is c. Space groups are those of the pure oxides. The starting state was tested for a plateau by relaxing its atoms further, towards 0.001 eV/Å, and then its cell if they moved, and any fall of over 0.5 meV per formula unit was kept. The reversed states and any minimum on a route weren't tested so. The cations are in one fixed quasi-random arrangement. The 4f shell of Er is held in the core. Coordinations are Hoppe's effective ones, with their weighted bond lengths. The dopants' and vacancies' sites aren't searched again in the reversed state, so it can differ in energy. Uniform reversal is a climbing elastic band on which the rows of anions along c are held in step, as is the ions' net shift along a and b. The atoms are otherwise free. A barrier is its top over the starting state. That top wasn't tested for a second unstable direction, so a lower way may lie beside it. The polarisation is half the charge that a reversal moves along c, by Berry phases. Those phases, and the images' and the reversed state's energies, are at (¼, ¼, ¼). The steepest slope is the field along c at which the band's own path would run downhill throughout. Nothing is relaxed in a field, so it only estimates the intrinsic coercive field. Real films switch by nuclei and moving walls, at lower fields. The free path holds no atoms, and its barrier depends on the cell's size. It was searched with PET-MAD, on which its way between the saddles rests. The other methods have only the saddle that is highest in the main one.", "known_errors": ["The checks against measurements give mean differences, for r²SCAN+rVV10 unless another method is named. Our marks were set beforehand. A value's is in brackets, and changes between compositions or stresses have to be within 50% of their size, with 80% going the right way.", "The polarisation by the tetragonal route, against spontaneous ones inferred from Y-doped HfO2 films: 12% off on 3 values (mark 20%). This met our marks.", "That polarisation, against √3 times the remanent one of (111) HfO2 films with Ce, Y or Zr: 2.1 times as large on 5 values (mark 20%); the changes are 46% off; 2 of 2 go the right way. This missed our marks. A remanent value counts only the part of a film that is polar and switches.", "The steepest slope of a uniform reversal's energy against its polarisation, on the route where it's least, against the coercive fields along c of (111) HfO2 films with Ce, Y or Zr: 7.7 times as large on 5 values (mark 50%). This missed our marks. Films switch by nuclei and moving walls.", "Barriers have no measured values. Other dopants weren't checked, nor the effects of vacancies or strain.", "VASP's r²SCAN+rVV10 differs by 4% on 22 barriers (of 74 meV per formula unit on average).", "In undoped crystals, on 24 barriers (of 106 meV per formula unit on average), the differences from the RPA are 5% for r²SCAN+rVV10, 7% for r²SCAN, 5% for PBEsol, 9% for LDA and 12% for HSE06.", "The free path is searched twice, the second time harder, and the lower sound one is kept. ", "Our DFT code warns that the Berry phases' mesh is coarse, but 2×2×4 k-points changed 15 polarisations by 0.3% at most.", "Another quasi-random arrangement of the dopants changed 48 uniform barriers by 11% on average, and 37 meV per formula unit at most."], "doubts": ["Some of these results are doubtful; see the notes after them."], "starting_state": {"r²SCAN+rVV10": {"a_b_c_A": [5.244, 5.032, 5.071], "angles_deg": [89.7, 89.9, 90.0], "volume_per_cation_site_A3": 33.45, "by_element": {"Er": {"coordination": 6.4, "bond_A": 2.245, "bader_charge_e": 2.2}, "Hf": {"coordination": 6.7, "bond_A": 2.129, "bader_charge_e": 2.73}, "O": {"coordination": 3.4, "bond_A": 2.133, "bader_charge_e": -1.37}}, "mean_anion_shifts_from_fluorite_A": {"tetragonal_along_a": 0.342, "polar_along_c": 0.273, "antipolar_along_c": 0.273}, "mean_stress_in_the_plane_GPa": 0.0}, "gap_eV": {"r²SCAN+rVV10": 3.81, "HSE06": 4.93}}, "uniform_reversal": {"by the tetragonal structure": {"motion": "The threefold oxygens go back through their fluorite sites, and the same layers end polar.", "barrier_meV_per_formula_unit": {"r²SCAN+rVV10": 70.6, "r²SCAN": 70.9, "PBEsol": 66.0, "LDA": 63.3, "HSE06": 66.7}, "polarisation_uC_per_cm2": {"r²SCAN+rVV10": 49.3, "r²SCAN": 47.6, "PBEsol": 49.7, "LDA": 52.0}, "steepest_slope_as_a_field_there_and_back_MV_per_cm": {"r²SCAN+rVV10": [14.9, 13.4], "r²SCAN": [14.6, 12.9], "PBEsol": [14.2, 12.6], "LDA": [13.9, 12.5]}, "reversed_state's_energy_meV_per_formula_unit": {"r²SCAN+rVV10": 16.0, "r²SCAN": 15.7, "PBEsol": 14.4, "LDA": 14.4}, "r²SCAN+rVV10": {"tetragonal_minimum": "none, so the band may pass by other structures", "anions'_mean_travel_against_the_cations_A": 0.538, "effective_charge_of_an_anion_over_that_travel_e": -1.95, "images": {"charge_switched_uC_per_cm2": [0.0, 6.2, 12.7, 19.9, 28.4, 38.8, 49.4, 59.5, 66.3, 77.7, 85.9, 92.6, 98.7], "energy_meV_per_formula_unit": [0.0, 7.6, 26.2, 47.3, 62.0, 65.7, 65.7, 68.9, 70.4, 60.9, 41.0, 23.4, 16.0], "largest_force_left_eV_per_A": 0.03}}, "top": {"r²SCAN+rVV10": {"a_b_c_A": [5.244, 5.032, 5.07], "angles_deg": [90.7, 90.0, 90.0], "volume_per_cation_site_A3": 33.44, "by_element": {"Er": {"coordination": 6.8, "bond_A": 2.255, "bader_charge_e": 2.21}, "Hf": {"coordination": 6.3, "bond_A": 2.126, "bader_charge_e": 2.73}, "O": {"coordination": 3.2, "bond_A": 2.132, "bader_charge_e": -1.37}}, "mean_anion_shifts_from_fluorite_A": {"tetragonal_along_a": 0.28, "polar_along_c": -0.082, "antipolar_along_c": -0.063}, "mean_stress_in_the_plane_GPa": 0.1}, "gap_eV": {"r²SCAN+rVV10": 4.28, "HSE06": 5.41}}}, "with the layers changing roles": {"motion": "The spacer layers turn polar as the polar ones turn into spacers. Halfway is the Pbcn structure, or the tetragonal one where the antipolar shift vanishes.", "barrier_meV_per_formula_unit": {"r²SCAN+rVV10": 66.8, "HSE06": 61.4}, "polarisation_uC_per_cm2": {"r²SCAN+rVV10": 49.9, "r²SCAN": 47.4, "PBEsol": 49.5, "LDA": 51.8}, "steepest_slope_as_a_field_there_and_back_MV_per_cm": {"r²SCAN+rVV10": [14.5, 10.9]}, "reversed_state's_energy_meV_per_formula_unit": {"r²SCAN+rVV10": 15.7, "r²SCAN": 15.3, "PBEsol": 16.0, "LDA": 17.2}, "no_field": "In r²SCAN, PBEsol and LDA the band takes another way, or is too irregular for one.", "antipolar_shift_near_halfway_A": {"r²SCAN+rVV10": 0.05, "r²SCAN": 0.18, "PBEsol": 0.06, "LDA": 0.2}, "r²SCAN+rVV10": {"anions'_mean_travel_against_the_cations_A": 0.544, "effective_charge_of_an_anion_over_that_travel_e": -1.95, "images": {"charge_switched_uC_per_cm2": [0.0, 6.7, 13.4, 20.9, 30.3, 44.0, 50.6, 51.4, 63.6, 75.7, 85.1, 92.7, 99.8], "energy_meV_per_formula_unit": [0.0, 8.8, 27.9, 48.7, 63.2, 65.4, 66.3, 66.7, 65.3, 57.4, 39.6, 23.0, 15.7], "largest_force_left_eV_per_A": 0.07}}, "top": {"r²SCAN+rVV10": {"a_b_c_A": [5.244, 5.032, 5.076], "angles_deg": [90.2, 92.2, 90.0], "volume_per_cation_site_A3": 33.46, "by_element": {"Er": {"coordination": 6.9, "bond_A": 2.264, "bader_charge_e": 2.21}, "Hf": {"coordination": 6.3, "bond_A": 2.123, "bader_charge_e": 2.73}, "O": {"coordination": 3.2, "bond_A": 2.13, "bader_charge_e": -1.37}}, "mean_anion_shifts_from_fluorite_A": {"tetragonal_along_a": 0.28, "polar_along_c": -0.006, "antipolar_along_c": 0.069}, "mean_stress_in_the_plane_GPa": -0.5}, "gap_eV": {"r²SCAN+rVV10": 4.33, "HSE06": 5.46}}}, "across the cation planes": {"motion": "The threefold oxygens go on through a plane of cations, by the Pbcm structure. That moves charge the opposite way to the other two routes.", "barrier_meV_per_formula_unit": {"r²SCAN+rVV10": 167.1, "r²SCAN": 179.0, "PBEsol": 167.7, "LDA": 165.5, "HSE06": 194.6}, "polarisation_uC_per_cm2": {"r²SCAN+rVV10": 67.3, "r²SCAN": 68.5, "PBEsol": 67.1, "LDA": 66.9}, "steepest_slope_as_a_field_there_and_back_MV_per_cm": {"r²SCAN+rVV10": [18.9, 18.3], "r²SCAN": [19.7, 19.4], "PBEsol": [19.2, 18.8], "LDA": [19.6, 19.2]}, "reversed_state's_energy_meV_per_formula_unit": {"r²SCAN+rVV10": 2.9, "r²SCAN": 3.0, "PBEsol": 2.7, "LDA": 2.6}, "r²SCAN+rVV10": {"anions'_mean_travel_against_the_cations_A": 0.702, "effective_charge_of_an_anion_over_that_travel_e": -2.03, "images": {"charge_switched_uC_per_cm2": [0.0, 7.6, 17.7, 31.3, 47.8, 65.9, 85.2, 102.5, 116.7, 127.1, 134.6], "energy_meV_per_formula_unit": [0.0, 10.8, 48.0, 98.0, 146.5, 166.9, 147.2, 99.5, 46.6, 12.6, 2.9], "largest_force_left_eV_per_A": 0.06}}, "top": {"r²SCAN+rVV10": {"a_b_c_A": [5.244, 5.032, 4.966], "angles_deg": [90.9, 89.9, 90.0], "volume_per_cation_site_A3": 32.75, "by_element": {"Er": {"coordination": 6.2, "bond_A": 2.259, "bader_charge_e": 2.2}, "Hf": {"coordination": 6.2, "bond_A": 2.114, "bader_charge_e": 2.71}, "O": {"coordination": 3.1, "bond_A": 2.108, "bader_charge_e": -1.36}}, "mean_anion_shifts_from_fluorite_A": {"tetragonal_along_a": 0.355, "polar_along_c": 0.604, "antipolar_along_c": 0.604}, "mean_stress_in_the_plane_GPa": 0.3}, "gap_eV": {"r²SCAN+rVV10": 3.78, "HSE06": 4.82}}}}, "easiest_uniform_route": {"r²SCAN+rVV10": "with the layers changing roles", "HSE06": "with the layers changing roles"}, "lowest_free_path_found": {"search": "PET-MAD relaxed 14 paths, towards 3 reversed states. The one that was kept, by its r²SCAN+rVV10 top, began as the route across the cation planes, taken by single rows of oxygen. It has 10 high summits in PET-MAD, of which r²SCAN+rVV10 refined 1.", "barrier_meV_per_formula_unit": {"r²SCAN+rVV10": 34.1, "r²SCAN": 33.3, "PBEsol": 31.0, "LDA": 33.8, "HSE06": 34.9}, "PET-MAD": {"deepest_well_on_the_way_under_both_polar_states_meV_per_formula_unit": 40}, "r²SCAN+rVV10": {"barrier_eV_per_cell": 1.09, "barrier_over_the_lowest_uniform_one": 0.51, "rows_of_oxygen_at_the_top": {"under a fifth of the way": 0, "on their way": 3, "over four fifths of the way": 5}}, "top": {"r²SCAN+rVV10": {"a_b_c_A": [5.244, 5.032, 5.092], "angles_deg": [92.8, 90.3, 90.0], "volume_per_cation_site_A3": 33.55, "by_element": {"Er": {"coordination": 6.4, "bond_A": 2.244, "bader_charge_e": 2.2}, "Hf": {"coordination": 6.6, "bond_A": 2.126, "bader_charge_e": 2.72}, "O": {"coordination": 3.4, "bond_A": 2.129, "bader_charge_e": -1.37}}, "mean_anion_shifts_from_fluorite_A": {"tetragonal_along_a": 0.281, "polar_along_c": 0.862, "antipolar_along_c": 0.857}, "mean_stress_in_the_plane_GPa": 0.4}, "gap_eV": {"r²SCAN+rVV10": 4.12, "HSE06": 5.24}}}, "changes": {"from": "HfO2 with Er on 6.25% of the cation sites and compensating vacancies on 1.56% of the O sites, stress-free", "the barrier to uniform reversal by the tetragonal structure, in meV per formula unit": {"r²SCAN+rVV10": 4.0, "r²SCAN": 5.0, "PBEsol": 3.8, "LDA": 2.9, "HSE06": 5.4, "methods_agree_on_the_sign": "yes"}, "the barrier to uniform reversal with the layers changing roles, in meV per formula unit": "Not compared, as the two cases' bands pass by different structures halfway.", "the barrier to uniform reversal across the cation planes, in meV per formula unit": {"r²SCAN+rVV10": 2.2, "r²SCAN": 2.1, "PBEsol": 2.1, "LDA": 2.5, "HSE06": 1.0, "methods_agree_on_the_sign": "too close to tell"}, "the barrier on the lowest free path found, in meV per formula unit": {"r²SCAN+rVV10": -17.6, "r²SCAN": -22.8, "PBEsol": -19.9, "LDA": -16.2, "methods_agree_on_the_sign": "yes"}, "the polarisation that reverses by the tetragonal structure, in μC/cm²": {"r²SCAN+rVV10": -0.2, "r²SCAN": -0.1, "PBEsol": -0.1, "LDA": 0.0, "methods_agree_on_the_sign": "too close to tell"}, "the polarisation that reverses across the cation planes, in μC/cm²": {"r²SCAN+rVV10": 0.1, "r²SCAN": 0.1, "PBEsol": 0.1, "LDA": 0.0, "methods_agree_on_the_sign": "too close to tell"}}, "r²SCAN+rVV10_structure_at_the_top_with_the_layers_changing_roles": {"cell_A": [[10.487, 0.0, 0.0], [0.0, 10.064, 0.0], [-0.39, -0.036, 10.144]], "fractional_positions": {"Er": "0.9990 0.9972 0.0205; 0.2441 0.5036 0.2745", "Hf": "0.0077 0.0055 0.5133; 0.9960 0.2539 0.2697; 0.9956 0.2575 0.7676; 0.0033 0.5038 0.0142; 0.0075 0.5023 0.5120; 0.9938 0.7506 0.2673; 0.9981 0.7539 0.7635; 0.2444 0.9935 0.2764; 0.2418 0.9945 0.7705; 0.2358 0.2339 0.0056; 0.2609 0.2456 0.5144; 0.2405 0.5009 0.7726; 0.2500 0.7518 0.0250; 0.2618 0.7477 0.5190; 0.4993 0.0178 0.0212; 0.5089 0.0046 0.5240; 0.5111 0.2488 0.2776; 0.4894 0.2643 0.7781; 0.5073 0.5209 0.0096; 0.5048 0.5076 0.5167; 0.5009 0.7575 0.2716; 0.4895 0.7649 0.7764; 0.7458 0.9970 0.2671; 0.7458 0.9865 0.7709; 0.7572 0.2427 0.0108; 0.7588 0.2395 0.5181; 0.7397 0.4984 0.2662; 0.7443 0.4912 0.7654; 0.7593 0.7434 0.0089; 0.7593 0.7416 0.5148", "O": "0.1560 0.1158 0.1385; 0.1031 0.1229 0.3825; 0.1626 0.1254 0.6321; 0.1060 0.1281 0.8826; 0.1043 0.3655 0.1422; 0.1448 0.3722 0.4082; 0.0910 0.3873 0.6558; 0.1439 0.3781 0.8971; 0.1447 0.6203 0.1242; 0.1035 0.6277 0.3884; 0.1595 0.6301 0.6378; 0.0956 0.6189 0.8800; 0.1063 0.8646 0.1568; 0.1545 0.8795 0.4069; 0.0944 0.8837 0.6512; 0.1476 0.8700 0.8939; 0.3988 0.1686 0.1284; 0.3579 0.1270 0.3873; 0.4150 0.1351 0.6381; 0.3490 0.1307 0.8833; 0.4018 0.3769 0.3837; 0.3425 0.3793 0.6487; 0.3890 0.3823 0.9136; 0.3980 0.6265 0.1373; 0.3616 0.6357 0.3947; 0.4120 0.6323 0.6398; 0.3498 0.6368 0.8865; 0.3490 0.8848 0.1478; 0.4045 0.8791 0.3993; 0.3481 0.8794 0.6506; 0.3953 0.8865 0.9014; 0.6486 0.1378 0.1440; 0.6079 0.1171 0.3920; 0.6644 0.1125 0.6349; 0.5977 0.1335 0.8912; 0.5688 0.3959 0.1532; 0.6545 0.3678 0.3921; 0.5911 0.3702 0.6440; 0.6426 0.3826 0.8976; 0.6500 0.6368 0.1385; 0.6029 0.6203 0.3858; 0.6610 0.6124 0.6293; 0.6054 0.6352 0.8840; 0.5887 0.8961 0.1560; 0.6548 0.8693 0.3950; 0.5967 0.8701 0.6498; 0.6425 0.8838 0.9055; 0.8930 0.1350 0.1426; 0.8549 0.1212 0.3907; 0.9131 0.1300 0.6345; 0.8473 0.1207 0.8842; 0.8378 0.3797 0.1448; 0.9000 0.3723 0.3978; 0.8438 0.3698 0.6505; 0.8963 0.3646 0.9014; 0.9008 0.6288 0.1332; 0.8518 0.6225 0.3831; 0.9086 0.6270 0.6323; 0.8502 0.6122 0.8884; 0.8437 0.8719 0.1501; 0.9046 0.8699 0.4004; 0.8458 0.8719 0.6472; 0.8886 0.8587 0.8925"}}, "notes_on_the_results": {"doubts": ["In r²SCAN the band with the layers changing roles settled on another way than in r²SCAN+rVV10, so its top (65.7 meV per formula unit) isn't counted as this route's barrier.", "In PBEsol the band with the layers changing roles settled on another way than in r²SCAN+rVV10, so its top (61.6 meV per formula unit) isn't counted as this route's barrier.", "In LDA the band with the layers changing roles settled on another way than in r²SCAN+rVV10, so its top (60.4 meV per formula unit) isn't counted as this route's barrier.", "In PET-MAD the free path passes through a structure 40 meV per formula unit below both polar states. The barrier that is given counts from the start, and the climb out of that structure is larger."]}, "run_times": ["tighter r²SCAN+rVV10 relaxations of the phases in our DFT code, 6 runs (95 atoms): 70 to 141 s each on 8 vCPUs (AMD EPYC 9755, Intel Xeon, Intel Xeon 6975P-C).", "one route's r²SCAN+rVV10 relaxations and elastic bands in our DFT code, with starts and steps from PET-MAD, 3 runs (95 atoms): 1,090 to 2,146 s each on 8 vCPUs (AMD EPYC 9755).", "a search for paths with PET-MAD, and its r²SCAN+rVV10 saddles in our DFT code, 2 runs (95 atoms): 1,271 to 2,389 s each on 16 vCPUs (AMD EPYC 9755).", "r²SCAN+rVV10 single points in our DFT code, with a search for lower electronic states and Bader charges (95 atoms): 3,084 s on 8 vCPUs (AMD EPYC 9755).", "the phases, bands and saddle relaxed again in r²SCAN, in our DFT code, with steps from PET-MAD (95 atoms): 4,169 s on 8 vCPUs (AMD EPYC 9755).", "tighter r²SCAN relaxations of the phases in our DFT code (95 atoms): 405 s on 8 vCPUs (AMD EPYC 9755).", "r²SCAN single points in our DFT code, with a search for lower electronic states (95 atoms): 1,114 s on 8 vCPUs (AMD EPYC 9755).", "the phases, bands and saddle relaxed again in PBEsol, in our DFT code, with steps from PET-MAD (95 atoms): 5,182 s on 8 vCPUs (AMD EPYC 9755).", "tighter PBEsol relaxations of the phases in our DFT code (95 atoms): 366 s on 8 vCPUs (AMD EPYC 9755).", "PBEsol single points in our DFT code, with a search for lower electronic states (95 atoms): 780 s on 8 vCPUs (AMD EPYC 9755).", "the phases, bands and saddle relaxed again in LDA, in our DFT code, with steps from PET-MAD (95 atoms): 3,926 s on 8 vCPUs (AMD EPYC 9755).", "tighter LDA relaxations of the phases in our DFT code (95 atoms): 286 s on 8 vCPUs (AMD EPYC 9755).", "LDA single points in our DFT code, with a search for lower electronic states (95 atoms): 761 s on 8 vCPUs (AMD EPYC 9755).", "HSE06 single points in our DFT code, with a search for lower electronic states (95 atoms): 79 s on one H100.", "r²SCAN+rVV10 single points in our DFT code, with a search for lower electronic states and Berry phases (95 atoms): 2,957 s on 8 vCPUs (AMD EPYC 9755).", "r²SCAN single points in our DFT code, with a search for lower electronic states and Berry phases (95 atoms): 3,439 s on 8 vCPUs (AMD EPYC 9755).", "PBEsol single points in our DFT code, with a search for lower electronic states and Berry phases (95 atoms): 2,401 s on 8 vCPUs (AMD EPYC 9755).", "LDA single points in our DFT code, with a search for lower electronic states and Berry phases (95 atoms): 2,383 s on 8 vCPUs (AMD EPYC 9755)."]}